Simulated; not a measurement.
{"material": "Hf0.5Zr0.5O2 with Mg on 3.12% of the cation sites and compensating vacancies on 1.56% of the O sites, stress-free", "wanted": "its permittivity, stiffness and piezoelectric constants", "series": ["Hf0.5Zr0.5O2 with 1 X on cation sites and 1 anion vacancy, in a cell of 32 formula units, stress-free: the element X changes", "Fluorite oxides with 1 Mg on cation sites and 1 anion vacancy, in a cell of 32 formula units, stress-free: the host changes", "Hf0.5Zr0.5O2 with n Mg on cation sites and n anion vacancies, in a cell of 32 formula units, stress-free: the number n changes"], "method": "Plane-wave PAW DFT in our DFT code, at 0 K, in a neutral periodic cell of 32 formula units, Zr16Hf15MgO63, with a smooth cutoff centred at 570 eV (510 in HSE06). Structures were searched with the learned potential PET-MAD, and relaxed on the forces of r²SCAN+rVV10. The cations are in one fixed quasi-random arrangement. Vacancies and guest anions are on the lowest sites that a search of each stress-free phase found. The search for the tetragonal phase leans against forms in which Hf and Zr lose their eighth bond, so such a form can lie lower. The cell's edges are relaxed and its angles held, but for the monoclinic one. Values in r²SCAN, PBEsol, LDA and HSE06 are each relaxed again in that functional, on its own lattice. Gaps are between the last filled and the first empty level on four k-points that include Γ, after a search for lower electronic states. Optical permittivities and Born charges are by perturbation theory, on k-points that our DFT code refines. The ions' harmonic response, the stiffness and the Berry phases are by finite differences on the k-point (¼, ¼, ¼), and in HSE06 on those four points.", "definitions": "Permittivities are relative and at fixed strain, stiffnesses are at fixed field, and piezoelectric constants are the proper ones. All are those of one domain, with no part from moving walls, hopping defects or a change of phase. Axes 1, 2 and 3 are x, y and z, which lie along or near each cell's a, b and c. In the polar phase a is the long axis, and c points along the polarisation as counted from the fluorite structure. The tetragonal phase has a cell like the fluorite's, and its fourfold axis is that of its largest shift, which is usually a. d33f is along c, with the plane across it clamped. A mean is a third of the trace. The effective polar frequency is that at which one vibration with all the Born charges' strength would give the ions' part of the permittivity. The shifts are means along axis 3, for a field or a strain along it, and linearity is tested only there. Coordinations are Hoppe's effective ones.", "known_errors": ["Mean errors of r²SCAN+rVV10 against measurements at room temperature, with marks that were set beforehand: monoclinic and polar fluorites' static permittivity, 17% on 4 values (mark 25%); bulk yttria-stabilised zirconia's static permittivity, 21% on 4 values (mark 20%) and 44% on 1 change with doping, which misses; doped tetragonal and cubic films' static permittivity, 41% on 6 values (mark 25%), which misses; yttria-stabilised zirconia's optical permittivity, 9% on 1 value (mark 10%).", "For HfO2 and its alloys alone, the sizes were off by these amounts: static permittivity −31 to +145% (8 values).", "For ZrO2 and its alloys alone, the sizes were off by these amounts: static permittivity −11 to +27% (6 values); optical permittivity +9% (1 value).", "Laboratories differ by up to about half on these permittivities. Stiffnesses, piezoelectric constants, strained films and uncompensated vacancies weren't checked against measurements.", "Against denser k-meshes, in one or two doped cells, the semilocal permittivities, stiffnesses and e33 moved by 0.2% at most, and the shears' e by under 2%, but the one k-point splits tetragonal HfO2's two equal principal values by up to 6%.", "In 16 polar cells VASP, along our DFT code's patterns of shifts, differed on average by 2.9% in the ions' part of ε33, 3.7% in e33 and 0.6% in C33.", "In 3 doped hafnias, the standard deviation between two or three quasi-random arrangements was 0 to 2% in the monoclinic phase's mean static permittivity, 1 to 5% in the polar one's, 18 to 39% in the tetragonal one's and 7 to 43% in e33.", "In 5 doped zirconias, the standard deviation between two or three quasi-random arrangements was 0 to 1% in the monoclinic phase's mean static permittivity, 1 to 10% in the polar one's, 2 to 7% in the tetragonal one's and 3 to 32% in e33."], "doubts": ["Some of these results are doubtful; see the notes after them."], "phases": {"polar orthorhombic (Pca2₁)": {"mean_static_permittivity": {"r²SCAN+rVV10": 22.9, "r²SCAN": 23.6, "PBEsol": 24.2, "LDA": 22.8, "HSE06": 22.7}, "static_permittivity_11_22_33": {"r²SCAN+rVV10": [19.8, 24.2, 24.6], "r²SCAN": [20.3, 25.2, 25.3], "PBEsol": [21.0, 26.1, 25.4], "LDA": [19.9, 24.5, 24.0], "HSE06": [19.5, 24.0, 24.4]}, "mean_optical_permittivity": {"r²SCAN+rVV10": 4.83, "r²SCAN": 4.8, "PBEsol": 5.25, "LDA": 5.25, "HSE06": 4.49}, "e33_C_per_m2": {"r²SCAN+rVV10": -1.34, "r²SCAN": -1.21, "PBEsol": -1.27, "LDA": -1.44, "HSE06": -1.19}, "e31_C_per_m2": {"r²SCAN+rVV10": -1.42, "r²SCAN": -1.72, "PBEsol": -1.36, "LDA": -1.0, "HSE06": -1.78}, "e32_C_per_m2": {"r²SCAN+rVV10": -1.59, "r²SCAN": -1.61, "PBEsol": -1.52, "LDA": -1.47, "HSE06": -1.54}, "e15_C_per_m2": {"r²SCAN+rVV10": -0.22, "r²SCAN": -0.28, "PBEsol": -0.22, "LDA": -0.15, "HSE06": -0.3}, "e24_C_per_m2": {"r²SCAN+rVV10": 0.68, "r²SCAN": 0.66, "PBEsol": 0.71, "LDA": 0.75, "HSE06": 0.57}, "d33_pm_per_V": {"r²SCAN+rVV10": -1.9, "r²SCAN": -1.4, "PBEsol": -1.9, "LDA": -2.6, "HSE06": -1.3}, "d31_pm_per_V": {"r²SCAN+rVV10": -2.2, "r²SCAN": -3.6, "PBEsol": -2.2, "LDA": -0.6, "HSE06": -4.0}, "d32_pm_per_V": {"r²SCAN+rVV10": -2.6, "r²SCAN": -2.5, "PBEsol": -2.6, "LDA": -2.6, "HSE06": -2.2}, "d15_pm_per_V": {"r²SCAN+rVV10": -2.6, "r²SCAN": -3.6, "PBEsol": -2.8, "LDA": -1.7, "HSE06": -3.9}, "d24_pm_per_V": {"r²SCAN+rVV10": 7.9, "r²SCAN": 7.9, "PBEsol": 8.9, "LDA": 8.9, "HSE06": 6.5}, "d33f_pm_per_V": {"r²SCAN+rVV10": -3.45, "r²SCAN": -3.11, "PBEsol": -3.4, "LDA": -3.73, "HSE06": -3.0}, "C11_C22_C33_GPa": {"r²SCAN+rVV10": [374, 390, 390], "r²SCAN": [351, 388, 391], "PBEsol": [359, 374, 374], "LDA": [394, 394, 388], "HSE06": [346, 398, 400]}, "C23_C13_C12_GPa": {"r²SCAN+rVV10": [129, 113, 145], "r²SCAN": [127, 103, 133], "PBEsol": [126, 112, 142], "LDA": [135, 129, 161], "HSE06": [128, 99, 131]}, "C44_C55_C66_GPa": {"r²SCAN+rVV10": [86, 85, 122], "r²SCAN": [85, 79, 118], "PBEsol": [80, 79, 116], "LDA": [84, 88, 125], "HSE06": [87, 77, 118]}, "Hill_bulk_and_shear_moduli_GPa": {"r²SCAN+rVV10": [214, 108], "r²SCAN": [206, 105], "PBEsol": [207, 101], "LDA": [225, 107], "HSE06": [206, 106]}, "gap_eV": {"r²SCAN+rVV10": 4.1, "r²SCAN": 4.17, "PBEsol": 3.68, "LDA": 3.65, "HSE06": 5.31}, "lattice_constants_A": {"r²SCAN+rVV10": [5.241, 5.038, 5.075], "r²SCAN": [5.258, 5.049, 5.089], "PBEsol": [5.234, 5.033, 5.068], "LDA": [5.188, 4.996, 5.026], "HSE06": [5.248, 5.045, 5.082]}, "what_explains_them_in_r²SCAN+rVV10": {"volume_per_cation_site_A3": 33.5, "density_g_per_cm3": 8.007, "by_element": {"Mg": {"coordination": 5.5, "bond_A": 2.104, "bader_charge_e": 1.77, "mean_born_charge_e": 2.26, "shift_against_O_pm_per_MV_per_cm": 1.16, "shift_against_O_pm_per_percent_of_strain": -2.02}, "Hf": {"coordination": 6.7, "bond_A": 2.128, "bader_charge_e": 2.73, "mean_born_charge_e": 5.21, "shift_against_O_pm_per_MV_per_cm": 0.78, "shift_against_O_pm_per_percent_of_strain": -0.97}, "Zr": {"coordination": 6.7, "bond_A": 2.143, "bader_charge_e": 2.69, "mean_born_charge_e": 5.3, "shift_against_O_pm_per_MV_per_cm": 0.85, "shift_against_O_pm_per_percent_of_strain": -1.02}, "O": {"coordination": 3.4, "bond_A": 2.134, "bader_charge_e": -1.36, "mean_born_charge_e": -2.62}}, "largest_shear_stress_that_the_held_shape_leaves_GPa": 0.7, "anions'_mean_polar_shift_A": 0.273, "vacancies'_and_guest_anions'_sites": [{"what": "anion vacancy", "bonded_sites": ["Hf", "Mg", "Zr"], "nearest_dopant_A": 2.0}], "effective_polar_frequency_per_cm": 306, "ions'_part_of_the_permittivity_33": {"linear": 19.9, "between fields of ±1 MV/cm": 19.9}, "with_the_ions_clamped": {"e33_C_per_m2": 0.6, "C33_GPa": 433}, "ions'_part_of_e33_C_per_m2": {"linear": -1.94, "between strains of ±0.5%": -1.95}}}, "tetragonal (P4₂/nmc)": {"mean_static_permittivity": {"r²SCAN+rVV10": 62.5, "r²SCAN": 76.8, "PBEsol": 68.9, "LDA": 45.2, "HSE06": 66.4}, "static_permittivity's_principal_values": {"r²SCAN+rVV10": [18.8, 77.4, 91.3], "r²SCAN": [19.0, 99.9, 111.5], "PBEsol": [20.1, 85.7, 101.0], "LDA": [20.2, 56.9, 58.6], "HSE06": [19.2, 79.3, 100.8]}, "mean_optical_permittivity": {"r²SCAN+rVV10": 4.87, "r²SCAN": 4.84, "PBEsol": 5.31, "LDA": 5.34, "HSE06": 4.53}, "gap_eV": {"r²SCAN+rVV10": 4.62, "r²SCAN": 4.65, "PBEsol": 4.12, "LDA": 4.04, "HSE06": 5.79}, "lattice_constants_A": {"r²SCAN+rVV10": [5.172, 5.065, 5.064], "r²SCAN": [5.199, 5.078, 5.079], "PBEsol": [5.159, 5.058, 5.058], "LDA": [5.092, 5.017, 5.016], "HSE06": [5.183, 5.07, 5.069]}, "share_of_Hf_and_Zr_with_eight_bonds_of_those_that_vacancies_allow": {"r²SCAN+rVV10": 1.0, "r²SCAN": 0.92, "PBEsol": 1.0, "LDA": 1.0, "HSE06": 1.0}, "no_value": {"r²SCAN+rVV10": "It's unstable against some strain, so nothing that rests on its stiffness is given."}, "what_explains_them_in_r²SCAN+rVV10": {"volume_per_cation_site_A3": 33.17, "density_g_per_cm3": 8.088, "by_element": {"Mg": {"coordination": 4.8, "bond_A": 2.084, "bader_charge_e": 1.77, "mean_born_charge_e": 2.3, "shift_against_O_pm_per_MV_per_cm": 5.68}, "Hf": {"coordination": 6.6, "bond_A": 2.135, "bader_charge_e": 2.73, "mean_born_charge_e": 5.26, "shift_against_O_pm_per_MV_per_cm": 3.26}, "Zr": {"coordination": 6.7, "bond_A": 2.155, "bader_charge_e": 2.7, "mean_born_charge_e": 5.38, "shift_against_O_pm_per_MV_per_cm": 3.19}, "O": {"coordination": 3.4, "bond_A": 2.144, "bader_charge_e": -1.36, "mean_born_charge_e": -2.66}}, "largest_shear_stress_that_the_held_shape_leaves_GPa": 0.2, "anions'_mean_tetragonal_shift_along_a_b_c_A": [0.25, 0.01, 0.0], "vacancies'_and_guest_anions'_sites": [{"what": "anion vacancy", "bonded_sites": ["Hf", "Hf", "Mg", "Zr"], "nearest_dopant_A": 2.1}], "effective_polar_frequency_per_cm": 172, "ions'_part_of_the_permittivity_33": {"linear": 76.5, "between fields of ±1 MV/cm": 78.5}}}, "monoclinic (P2₁/c)": {"mean_static_permittivity": {"r²SCAN+rVV10": 18.2, "r²SCAN": 18.6, "PBEsol": 19.1, "LDA": 18.1, "HSE06": 17.9}, "static_permittivity's_principal_values": {"r²SCAN+rVV10": [15.1, 19.0, 20.5], "r²SCAN": [15.5, 19.4, 20.8], "PBEsol": [15.9, 19.9, 21.6], "LDA": [15.0, 18.9, 20.5], "HSE06": [15.2, 18.5, 19.9]}, "mean_optical_permittivity": {"r²SCAN+rVV10": 4.66, "r²SCAN": 4.63, "PBEsol": 5.05, "LDA": 5.06, "HSE06": 4.33}, "Hill_bulk_and_shear_moduli_GPa": {"r²SCAN+rVV10": [185, 95]}, "gap_eV": {"r²SCAN+rVV10": 4.29, "r²SCAN": 4.3, "PBEsol": 3.73, "LDA": 3.73, "HSE06": 5.45}, "lattice_constants_A": {"r²SCAN+rVV10": [5.28, 5.117, 5.196], "r²SCAN": [5.311, 5.139, 5.194], "PBEsol": [5.286, 5.119, 5.183], "LDA": [5.23, 5.073, 5.151], "HSE06": [5.308, 5.142, 5.18]}, "what_explains_them_in_r²SCAN+rVV10": {"angles_deg": [90.0, 90.0, 99.3], "volume_per_cation_site_A3": 34.63, "density_g_per_cm3": 7.746, "by_element": {"Mg": {"coordination": 5.8, "bond_A": 2.121, "bader_charge_e": 1.77, "mean_born_charge_e": 2.26, "shift_against_O_pm_per_MV_per_cm": 0.6}, "Hf": {"coordination": 6.7, "bond_A": 2.124, "bader_charge_e": 2.72, "mean_born_charge_e": 5.14, "shift_against_O_pm_per_MV_per_cm": 0.52}, "Zr": {"coordination": 6.6, "bond_A": 2.137, "bader_charge_e": 2.68, "mean_born_charge_e": 5.23, "shift_against_O_pm_per_MV_per_cm": 0.54}, "O": {"coordination": 3.4, "bond_A": 2.131, "bader_charge_e": -1.36, "mean_born_charge_e": -2.59}}, "largest_shear_stress_that_the_held_shape_leaves_GPa": 0.5, "vacancies'_and_guest_anions'_sites": [{"what": "anion vacancy", "bonded_sites": ["Hf", "Mg", "Zr"], "nearest_dopant_A": 2.1}], "effective_polar_frequency_per_cm": 347, "ions'_part_of_the_permittivity_33": {"linear": 14.3, "between fields of ±1 MV/cm": 14.3}}}}, "changes": {"from": "Hf0.5Zr0.5O2, stress-free", "the polar phase's mean static permittivity": {"r²SCAN+rVV10": 0.0, "r²SCAN": 0.0, "PBEsol": 0.0, "LDA": 0.1, "HSE06": 0.0, "methods_agree_on_the_sign": "too close to tell"}, "the polar phase's e33, in C/m²": {"r²SCAN+rVV10": 0.18, "r²SCAN": 0.16, "PBEsol": 0.17, "LDA": 0.17, "HSE06": 0.16, "methods_agree_on_the_sign": "yes"}, "the polar phase's d33 with its plane clamped, in pm/V": {"r²SCAN+rVV10": 0.43, "r²SCAN": 0.37, "PBEsol": 0.42, "LDA": 0.43, "HSE06": 0.32, "methods_agree_on_the_sign": "yes"}, "the tetragonal phase's mean static permittivity": {"r²SCAN+rVV10": 2.3, "r²SCAN": -0.5, "PBEsol": 5.5, "LDA": -1.0, "HSE06": 3.5, "methods_agree_on_the_sign": "no"}, "the monoclinic phase's mean static permittivity": {"r²SCAN+rVV10": -0.3, "r²SCAN": -0.2, "PBEsol": -0.3, "LDA": -0.4, "HSE06": -0.2, "methods_agree_on_the_sign": "too close to tell"}}, "r²SCAN+rVV10_structure_of_the_polar_phase": {"cell_A": [[10.483, 0.0, 0.0], [0.0, 10.076, 0.0], [0.0, 0.0, 10.149]], "fractional_positions": {"Mg": "0.9704 0.9710 0.9858", "Hf": "0.9833 0.9908 0.5031; 0.0151 0.7617 0.2499; 0.9827 0.4952 0.5032; 0.0148 0.2564 0.7489; 0.7335 0.7601 0.5001; 0.7326 0.2576 0.5007; 0.5166 0.7590 0.7494; 0.5158 0.7608 0.2515; 0.4892 0.4949 0.9979; 0.4835 0.4922 0.4981; 0.5184 0.2594 0.7488; 0.2625 0.9892 0.2519; 0.2306 0.7619 0.0021; 0.2329 0.7596 0.5006; 0.2522 0.2634 0.9884", "Zr": "0.0142 0.7604 0.7530; 0.9863 0.4882 0.9989; 0.0098 0.2645 0.2660; 0.7679 0.9917 0.7507; 0.7718 0.9908 0.2465; 0.7352 0.7586 0.0019; 0.7656 0.4906 0.7517; 0.7652 0.4944 0.2494; 0.7388 0.2531 0.0023; 0.4829 0.9899 0.0010; 0.4833 0.9902 0.5013; 0.5169 0.2578 0.2504; 0.2614 0.9886 0.7553; 0.2652 0.4964 0.7467; 0.2654 0.4939 0.2452; 0.2359 0.2578 0.4995", "O": "0.8624 0.8499 0.8708; 0.8826 0.8542 0.6226; 0.8678 0.8564 0.3759; 0.8785 0.8448 0.1264; 0.9354 0.5862 0.8199; 0.8166 0.5912 0.5698; 0.9338 0.5910 0.3215; 0.8155 0.5843 0.0652; 0.8693 0.3511 0.8756; 0.8831 0.3549 0.6250; 0.8651 0.3576 0.3787; 0.8892 0.3547 0.1280; 0.9328 0.0892 0.8109; 0.8150 0.0891 0.5662; 0.9361 0.0903 0.3245; 0.8371 0.0953 0.0748; 0.6134 0.8940 0.8757; 0.6327 0.8929 0.6252; 0.6164 0.8939 0.3756; 0.6320 0.8961 0.1256; 0.6817 0.6587 0.8189; 0.5663 0.6599 0.5682; 0.6831 0.6616 0.3200; 0.5661 0.6601 0.0737; 0.6178 0.3938 0.8745; 0.6333 0.3940 0.6241; 0.6158 0.3946 0.3754; 0.6373 0.3924 0.1239; 0.6811 0.1589 0.8215; 0.5663 0.1596 0.5710; 0.6855 0.1607 0.3196; 0.5689 0.1563 0.0712; 0.3658 0.8544 0.8765; 0.3814 0.8543 0.6266; 0.3661 0.8542 0.3757; 0.3818 0.8555 0.1262; 0.4351 0.5915 0.8189; 0.3174 0.5908 0.5671; 0.4330 0.5897 0.3171; 0.3153 0.5866 0.0649; 0.3724 0.3596 0.8690; 0.3856 0.3555 0.6217; 0.3646 0.3572 0.3706; 0.3906 0.3573 0.1189; 0.4278 0.0961 0.8255; 0.3150 0.0900 0.5729; 0.4313 0.0899 0.3204; 0.3048 0.0915 0.0722; 0.1159 0.8906 0.8783; 0.1317 0.8950 0.6261; 0.1162 0.8946 0.3782; 0.1331 0.8922 0.1295; 0.1832 0.6598 0.8227; 0.0689 0.6594 0.5716; 0.1848 0.6606 0.3210; 0.0712 0.6500 0.0781; 0.1213 0.3932 0.8746; 0.1335 0.3939 0.6238; 0.1148 0.3993 0.3751; 0.1343 0.3582 0.1214; 0.1777 0.1576 0.8301; 0.0662 0.1610 0.5689; 0.1791 0.1587 0.3175"}}, "notes_on_the_results": {"doubts": ["In r²SCAN+rVV10 the tetragonal cell would deform if it were wholly free, so its permittivity is only that of a held cell. The other methods weren't tested for that.", "The methods disagree widely on the tetragonal phase's mean static permittivity: from 45.2 to 76.8."]}, "run_times": ["one phase's search with PET-MAD, and its r²SCAN+rVV10 relaxations in our DFT code, 6 runs (95 atoms): 523 to 2,620 s each on 4 vCPUs (AMD EPYC).", "r²SCAN+rVV10 relaxations and responses to fields and strains, for 3 phases, in our DFT code (95 atoms): 4,292 s on 8 vCPUs (AMD EPYC).", "the phases relaxed again in r²SCAN, in our DFT code, with steps from PET-MAD (95 atoms): 209 s on 4 vCPUs (AMD EPYC).", "r²SCAN relaxations and responses to fields and strains, for 3 phases, in our DFT code (95 atoms): 2,270 s on 8 vCPUs (AMD EPYC).", "the phases relaxed again in PBEsol, in our DFT code, with steps from PET-MAD (95 atoms): 216 s on 4 vCPUs (AMD EPYC).", "PBEsol relaxations and responses to fields and strains, for 3 phases, in our DFT code (95 atoms): 1,771 s on 8 vCPUs (AMD EPYC).", "the phases relaxed again in LDA, in our DFT code, with steps from PET-MAD (95 atoms): 277 s on 4 vCPUs (AMD EPYC).", "LDA relaxations and responses to fields and strains, for 3 phases, in our DFT code (95 atoms): 1,588 s on 8 vCPUs (AMD EPYC).", "HSE06 relaxations and responses to fields and strains, for 3 phases, in our DFT code (95 atoms): 449 s on one H200."]}